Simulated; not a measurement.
{"formula": "Y2CoB10", "space_group": "Pbam", "property": "surface energy and work function", "of": {"face": "(0 1 0)", "terminations": ["Y, with 2 B at 0.22 Å beneath it as cut", "B, with B at 0.14 Å and B at 1.29 Å beneath it as cut"]}, "method": {"name": "r²SCAN on a slab", "program": "dft", "known_error": "In our r²SCAN tests, work functions were 0.2 eV too low on average and up to 0.7 (37 faces of 16 crystals), and five elements' mean surface energies within 21% of measurement; compounds' are untested."}, "notes": ["The slab has no spin, so any moment that Co would take up at the face is left out.", "The surface stress is rough: in our test on one face of a metal, it went from 0.8 to 1.9 N/m with the mesh and the thickness.", "The cut breaks 52.4 Y–B (2.82 to 3.03 Å), 21.8 B–B (1.74 to 1.76 Å) and 4.4 Co–B (2.06 Å) bonds per nm², for the two new faces together.", "The slab's two sides differ, so its energy and stress are their means, and any pair of numbers is in the order of the terminations.", "The slab is bare and stoichiometric. A learned potential (PET-OMat) chose its cut and starting positions, from which r²SCAN relaxed it, with its middle held. A reconstruction may have been missed, and no other thickness was tried."], "structure": {"cell": {"a": 5.533, "b": 11.05, "c": 4.138}, "sites": [["Y", "4g", 0.2001, 0.367, 0], ["Co", "2b", 0, 0, 0.5], ["B", "4h", 0.0286, 0.1857, 0.5], ["B", "4h", 0.1284, 0.5399, 0.5], ["B", "4h", 0.1595, 0.6981, 0.5], ["B", "8i", 0.1995, 0.1128, 0.2004]], "relaxed_in": "r²SCAN", "starting_structure": "a calculated one from the Alexandria database", "slab": {"atoms": 26, "thickness_A": 11.0, "surface_cell": {"a": 4.14, "b": 5.53, "gamma": 90.0}}}, "values": {"mean_surface_energy_J_per_m2": 2.66, "work_function_eV": [2.75, 5.21], "mean_tensile_surface_stress_averaged_over_directions_N_per_m": 0.4, "outer_atoms_move_out_from_slab_middle_A": [{"Y": -0.3}, {"B": -0.23}]}, "ground_state": {"method": "r²SCAN", "program": "dft", "energy_above_hull_meV_per_atom": 0, "magnetic_order": "none"}, "notes_on_the_results": {"notes": ["Another cut of this face gives 2.61 J/m², as the mean of its two sides.", "Another cut of this face gives 2.82 J/m²."]}, "run_times": {"this_property": ["The learned potential PET-OMat, first guess at the structure, which DFT may not use (26 atoms): 10 s on 4 vCPUs (AMD EPYC).", "The learned potential PET-OMat, screening and relaxations of candidate slabs, 4 runs: from 65 s (at most 112 atoms, 1 face) to 5.6 min (at most 112 atoms, 12 faces) on 16 vCPUs, summing to 14 min.", "r²SCAN relaxation in a fixed cell, 6 runs (cell with vacuum): from 17 s (26 atoms, 63 k-points, 6 steps) to 3.6 min (130 atoms, 16 k-points, 7 steps) on 16 vCPUs (Intel Xeon), summing to 8.8 min.", "r²SCAN single point, 10 runs: from 23 s (26 atoms, 140 k-points, cell with vacuum) to 3.2 min (104 atoms, 35 k-points, cell with vacuum) on 16 vCPUs, summing to 15 min.", "Together these used 10 vCPU-hours.", "These runs were for 6 cuts of its faces together."]}}